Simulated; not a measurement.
{"formula": "Ba4Au3Ge20", "space_group": "Pm-3n", "property": "sound speeds, the Debye temperature, and rough estimates of the thermal conductivity", "method": {"name": "Christoffel's equation for sound, starting from the crystal as relaxed in rev-vdW-DF2", "program": "VASP 6.6.1", "in_general": "The elastic constants, from strained cells in the ground state's own method, give the speeds and the Debye temperature. Cahill's model gives the conductivity of a glass, and Slack's formula a rough one for the crystal, with no scattering calculated and the anharmonicity guessed from Poisson's ratio. In our test on 51 measured crystals, with r²SCAN's elastic constants, Slack's was typically off by a factor of 2.6, either way. The ground state's own program gives the stresses. Our own scripts fit the elastic constants to them, and apply the published formulas."}, "values": {"longitudinal_sound_speed_of_a_polycrystal_in_km/s": null, "shear_sound_speed_of_a_polycrystal_in_km/s": null, "Debye_mean_of_the_sound_speeds_in_km/s": null, "highest_sound_speed_in_any_direction_in_km/s": null, "lowest_sound_speed_in_any_direction_in_km/s": null, "acoustic_impedance_of_a_polycrystal_in_MRayl": null, "Debye_temperature_from_the_elastic_constants_in_K": null, "least_lattice_thermal_conductivity_at_300_K_by_Cahill's_model_in_W/(m_K)": null, "lattice_thermal_conductivity_at_300_K_by_Slack's_formula_in_W/(m_K)": null}, "structure": {"cell": {"a": 10.886}, "sites": [["Ba", "2a", 0, 0, 0], ["Ba", "6c", 0.25, 0, 0.5], ["Au", "6d", 0.25, 0.5, 0], ["Ge", "16i", 0.1831, 0.1831, 0.1831], ["Ge", "24k", 0, 0.1166, 0.3092]], "relaxed_in": "rev-vdW-DF2", "starting_structure": "a calculated one from the Materials Project"}, "notes_on_the_results": {"notes": ["Sound, from the elastic constants by VASP's rev-vdW-DF2: not settled, since a strained cell's calculation failed."]}, "run_times": {"this_calculation": ["The learned potential PET-OMat, finite-difference Hessian to precondition DFT's relaxation (54 atoms): 33 s on 4 vCPUs (AMD EPYC).", "VASP, rev-vdW-DF2 relaxation in a fixed cell for the elastic constants, unfinished (54 atoms, 6×6×6 k-mesh): 10 h on 32 vCPUs (AMD EPYC).", "Together these used 320 vCPU-hours."]}}